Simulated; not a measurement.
{"step": "Ni(CH2CHCH2)2* → Ni(CH2CHCH2)(CH2CHCH)* + H*", "face": "Ni(111)", "about": "Part of a network of reactions for the thermal atomic layer deposition of Ni on itself. The slab was cut from the crystal at rev-vdW-DF2's lattice (a = 3.497 Å), and is 6.1 Å thick, with its lowest 50% of atoms held. It's a magnet in rev-vdW-DF2, with up to 0.7 μB on an atom, and the learned potentials that proposed its structures take no spin. In rev-vdW-DF2's tests of this slab with Cl, CO and an adatom, a finer k-mesh than the energies' moved an energy of adsorption by up to 0.01 eV (0.8%), a wider cell (where the site was the same) by 0.007 eV (0.4%), and more held layers by 0.01 eV (0.6%), where the percentages are of those energies' mean size. r²SCAN+rVV10 makes the clean slab a stronger magnet than rev-vdW-DF2 does (0.81 μB an atom against 0.65), and can stand apart on it: counted from CH₄ and H₂, it puts a C atom 0.48 eV higher, against at most 0.13 on the pure metals without spin.", "method": "Plane-wave PAW DFT in our DFT code. rev-vdW-DF2 made the structures and vibrations, from starts that learned potentials proposed, and r²SCAN+rVV10, optB88-vdW and RPBE are single points on those structures. optB88-vdW is close kin to rev-vdW-DF2, so their agreement shows little, and RPBE has no dispersion, so it binds large fragments too weakly. A star marks what is adsorbed. Each fragment is alone in its cell on a clean face, where a film that grows is crowded and rough. Energies are electronic, with no zero-point energy unless they say so. The slab is Ni64, with its lowest 32 atoms held, in a cell of 0.85 nm² by 22.5 Å, with a dipole correction. Its k-mesh is 2×2 shifted for structures and 3×3 shifted for energies, which are extrapolated from a Gaussian smearing of 0.2 eV. Each energy had a search for lower electronic states. rev-vdW-DF2's also tested for a magnet, and the other methods have spin only where it found one. Wavenumbers are with the slab held still, so by the reduced mass the stretch of a bond to one of its atoms is too low, by up to about half where that atom is much the lighter. Reactants and products are each at their lowest found, and apart, from runs that aren't among those timed here. For a metal complex that any cycle doses, a whole silane, H2, O2, O3 and N2O, that is only among the forms in which it lands from the gas. Free molecules and solids were relaxed in rev-vdW-DF2 too, in cells and meshes of their own, and each method has one cutoff for them and the slab. Atoms count as bonded within 1.22 times the sum of their covalent radii plus 0.1 Å, and hollows of different stacking aren't told apart.", "search": "The learned potential PET-MAD began 18 scans and 40 guesses with the bonds half made, and refined the lowest, which it also tried at 24 other places. Another learned potential climbed from 32 copies of the lowest tops. DFT tried 4 of the lowest paths, and a lower one may exist. Moves between sites and conformers are taken to be faster than the step. One calculator jumped between all these structures, which is the likely cause of any warning on its trajectory's energy.", "known_errors": ["Against 15 barriers of small molecules on Ru, Rh, Ir and NiAl, derived from measurements (three are those of functionals that match molecular beams, one of them RPBE), the mean absolute error was 0.41 eV (46% of the mean size) in rev-vdW-DF2, 0.50 (55%) in r²SCAN+rVV10, 0.35 (39%) in optB88-vdW and 0.16 (18%) in RPBE. On average rev-vdW-DF2 put the 7 from the gas 0.56 eV (77%) too low, the 5 splittings on the surface 0.29 eV (31%) too low and the 3 recombinations 0.28 eV (22%) too high. In rev-vdW-DF2, 29 differences between them of over 0.2 eV (0.87 on average) were 58% off, and 86% had the right sign. So rev-vdW-DF2 missed our pass mark (0.2 eV and 25%, with differences under 50% off and 85% right in sign). RPBE met it. Trends between faces are barely tested. No measured case had a halogen, a precursor or a large ligand, or was on Mo or a silicide.", "In all 26 whole reactions that were checked against tabulated enthalpies (of metal halides, carbonyls and RuO₄), all four methods put the way from the gaseous precursor to the film too far uphill, by a mean 1.6 to 1.9 eV a molecule (47% to 57% of the mean size). Their spread doesn't show this error, and how it's shared among the steps is unknown.", "A random 162 steps were searched again on PET-MAD alone, about three times as hard and from another seed. In rev-vdW-DF2 its top was over 0.1 eV lower (about 14% of a typical barrier) in 24, and that much higher in 11. Only 10 of the lower ones were converged saddles that lead to the products, and those were at most 0.5 eV lower.", "As a test of the program alone, VASP made r²SCAN+rVV10 single points on the same structures for 1099 steps of smaller fragments without spin. Its barriers differed from our DFT code's by a mean 0.004 eV (0.6% of their mean size), and by at most 0.03."], "outcome": "The top is a saddle that was converged on DFT's forces, with a negative curvature along its mode. DFT relaxations from its two sides gave the structures before and after it. Those could stop at 0.05 eV/Å, so either may be a shelf and no true minimum.", "top_above_the_reactants_eV": {"rev-vdW-DF2": 0.53, "r²SCAN+rVV10": 0.54, "optB88-vdW": 0.57, "RPBE": 0.6, "range": "0.07 eV, 12% of their mean size (0.04 eV without RPBE)"}, "top_above_the_free_molecule_eV": {"rev-vdW-DF2": -1.54, "r²SCAN+rVV10": -1.81, "optB88-vdW": -1.38, "RPBE": 0.57, "range": "2.38 eV, 180% of their mean size (0.43 eV without RPBE)", "signs": "differ, but only by RPBE's"}, "reaction_energy_eV": {"rev-vdW-DF2": -0.48, "r²SCAN+rVV10": -0.52, "optB88-vdW": -0.47, "RPBE": -0.61, "range": "0.14 eV, 27% of their mean size (0.05 eV without RPBE)", "signs": "agree"}, "rates": {"about": "By transition-state theory, at kT/h over the highest in free energy of the top and the two sides, with no tunnelling, diffusion or count of equivalent paths. Where two fragments meet, a constant is per site, and is to be multiplied by both coverages. The adsorbate's atoms vibrate harmonically on a rigid slab, with imaginary modes and those under 50 cm⁻¹ raised to that, which understates the entropy of what is loosely bound.", "°C": [200, 300, 400], "forward": {"rev-vdW-DF2_zero_point_change_to_the_top_eV": -0.16, "rev-vdW-DF2_prefactor_over_the_top_at_300_°C_per_s": "1.1e+13", "log10_rate_constant_per_s": {"rev-vdW-DF2": [9.0, 9.7, 10.3], "r²SCAN+rVV10": [8.9, 9.7, 10.3], "optB88-vdW": [8.6, 9.4, 10.0], "RPBE": [8.2, 9.2, 9.8], "range": [0.8, 0.5, 0.5], "range_without_RPBE": [0.4, 0.3, 0.3]}}, "backward": {"rev-vdW-DF2_zero_point_change_to_the_top_eV": -0.07, "rev-vdW-DF2_prefactor_over_the_top_at_300_°C_per_s": "5.5e+12", "log10_rate_constant_per_s": {"rev-vdW-DF2": [2.7, 4.5, 5.8], "r²SCAN+rVV10": [2.1, 4.0, 5.4], "optB88-vdW": [2.3, 4.2, 5.5], "RPBE": [0.6, 2.8, 4.3], "range": [2.1, 1.7, 1.5], "range_without_RPBE": [0.6, 0.5, 0.4]}}, "from_the_gas": {"about": "Of an ideal gas that is trapped at every collision, and then either leaves or takes this step, on 15 sites a nm².", "collisions_per_site_and_s_at_10_Pa": [6800.0, 6200.0, 5700.0], "log10_chance_per_collision": {"rev-vdW-DF2": [0.0, 0.0, 0.0], "r²SCAN+rVV10": [0.0, 0.0, 0.0], "optB88-vdW": [0.0, 0.0, 0.0], "RPBE": [-8.9, -8.1, -7.5], "range": [8.9, 8.1, 7.5], "range_without_RPBE": [0.0, 0.0, 0.0]}}}, "in_rev-vdW-DF2": {"apart": {"Ni(CH2CHCH2)2*": "Ni to 4 Ni; C to 3 Ni (×2); C to 1 Ni (×2)", "Ni(CH2CHCH2)(CH2CHCH)*": "Ni to 3 Ni; C to 2 Ni (×2); C to 1 Ni", "H*": "H to 3 Ni"}, "along_the_path": {"before": {"eV_against_the_top_on_the_structures_mesh": -0.53, "parting_C2–H4_Å": 1.14, "bonded": "Ni to 4 Ni; C to 3 Ni (×2); C to 1 Ni (×2)"}, "top": {"eV_against_the_top_on_the_structures_mesh": 0.0, "parting_C2–H4_Å": 1.74, "bonded": "Ni to 4 Ni; C to 3 Ni (×2); H to 1 Ni; C to 1 Ni (×2)"}, "after": {"eV_against_the_top_on_the_structures_mesh": -0.62, "parting_C2–H4_Å": 2.96, "bonded": "Ni to 4 Ni; C to 3 Ni (×2); H to 1 Ni; H to 3 Ni; C to 1 Ni (×2)"}}, "at_the_top": {"bonds_to_the_slab_Å": {"Ni1–Ni(s)": [2.32, 2.36, 2.61, 2.71], "C2–Ni(s)": [1.9, 2.01, 2.07], "H4–Ni(s)": [1.49], "C5–Ni(s)": [2.22], "C10–Ni(s)": [2.06, 2.17, 2.26], "C13–Ni(s)": [2.14]}, "own_bonds_Å": {"C2–C5": 1.45, "Ni1–C7": 1.96, "C5–C7": 1.43, "C10–C13": 1.47, "Ni1–C15": 1.96, "C13–C15": 1.44}, "bader_charge_e": -0.53, "bader_charges_e": {"Ni1": 0.34, "C2": -0.35, "C5": -0.09, "C7": -0.14, "C10": -0.28, "C13": -0.1, "C15": -0.12}, "work_function_eV": {"clean": 5.33, "with_it": 4.12}, "d_band_centre_of_the_bonded_atoms_when_clean_eV": -1.46, "moment_of_the_cell_μB": {"clean": 41.45, "with_it": 39.75}, "largest_move_of_a_slab_atom_Å": 0.25, "wavenumbers_cm-1": "769i 70 82 93 132 144 177 189 212 253 273 295 312 376 380 401 467 496 569 658 672 697 787 840 874 885 891 923 960 982 1028 1054 1147 1173 1176 1190 1286 1338 1360 1417 1425 1857 2552 2593 2857 2968 2971 2995 3010 3050 3068", "structure_Å": "Ni1 0.00 0.00 1.87; C2 -1.27 -2.82 1.45; H3 -2.29 -2.50 1.84; H4 -1.26 -4.56 1.58; C5 -0.22 -2.31 2.31; H6 0.73 -2.87 2.35; C7 -0.40 -1.28 3.29; H8 0.31 -1.24 4.11; H9 -1.44 -1.02 3.57; C10 -0.13 3.60 1.71; H11 0.82 4.03 2.09; H12 -0.96 4.35 1.88; C13 -0.51 2.32 2.33; H14 -1.60 2.22 2.48; C15 0.31 1.47 3.14; H16 1.39 1.68 3.16; H17 -0.11 1.19 4.12; Ni(s) -0.04 -1.94 0.12; Ni(s) -1.36 0.13 -0.05; Ni(s) 1.28 0.12 -0.06; Ni(s) -0.08 2.17 0.24; Ni(s) -1.26 -4.19 0.14; Ni(s) -2.55 -2.02 0.04; Ni(s) -1.28 4.39 0.05; Ni(s) 1.16 4.34 0.01"}}, "doubts": ["Some of these results are doubtful; see the notes after them."], "notes_on_the_results": {"doubts": ["On PET-MAD the molecule broke as it landed in 15 of 112 tries, so it probably also has a faster way to split than this one."]}, "run_times": ["a search for a fragment's poses with the learned potential PET-MAD (81 atoms): 1,341 s on 16 vCPUs (AMD EPYC).", "a search for a step's saddles with the learned potential PET-MAD (81 atoms): 1,434 s on 16 vCPUs (Intel Xeon).", "rev-vdW-DF2 search for a saddle and its ends in our DFT code, with the learned potential PET-MAD choosing the steps, 2 runs (81 atoms): 516 to 1,397 s each on 16 vCPUs (AMD EPYC, Intel Xeon).", "rev-vdW-DF2 relaxation of a slab in our DFT code (64 atoms): 78 s on 16 vCPUs (AMD EPYC).", "rev-vdW-DF2 single point on a slab in our DFT code, with a search for lower electronic states, 3 runs (64 to 81 atoms): 141 to 168 s each on 16 vCPUs (AMD EPYC, Intel Xeon).", "r²SCAN+rVV10 single point on a slab in our DFT code, with a search for lower electronic states, 2 runs (64 to 81 atoms): 453 to 550 s each on 16 vCPUs (AMD EPYC, Intel Xeon).", "optB88-vdW single point on a slab in our DFT code, with a search for lower electronic states, 2 runs (64 to 81 atoms): 158 to 236 s each on 16 vCPUs (AMD EPYC, Intel Xeon).", "RPBE single point on a slab in our DFT code, with a search for lower electronic states, 2 runs (64 to 81 atoms): 148 to 316 s each on 16 vCPUs (AMD EPYC, Intel Xeon).", "searches for saddles and their ends with a learned potential, and not DFT (81 atoms): 22 s on one shared H100.", "rev-vdW-DF2 force constants of an adsorbate by finite differences in our DFT code, 3 runs (81 atoms): 607 to 1,165 s each on 16 vCPUs (AMD EPYC, Intel Xeon)."]}